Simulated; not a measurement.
{"formula": "SrSnP", "space_group": "P4/nmm", "property": "Seebeck coefficient against doping and temperature", "of": {"carriers": "electrons"}, "method": {"name": "Boltzmann equation at a constant relaxation time, on HSE06's bands with spin–orbit coupling, as our own script fitted them to its levels and r²SCAN's", "program": "The DFT code and BoltzTraP2 26.3.1", "known_error": "In our tests on five undoped semimetals at 300 K, it had the wrong sign in two, and missed the measured coefficients by 8 to 79 μV/K, while it gave another, Fe₂VAl, a false gap of about 1 eV. In later tests with the DFT code on ScAs and WSi₂, whose bands overlap by over 1 eV, it had the right signs, and missed their small coefficients by up to 7 μV/K. Our only test on a doped crystal whose bands overlap by over 0.1 eV in r²SCAN was Cu₃SbSe₄, which is really a semiconductor, and there it missed measured coefficients by up to 370 μV/K. Our checks add no k-points between the lines that a note describes, so a value can occasionally be off by several times what they show, above all where many bands cross near an edge, as in a supercell."}, "notes": ["Each mass is that of one parabolic band with as many electrons and the same conductivity or Seebeck coefficient. Those are of the electrons alone, and count the undoped crystal's own among them.", "The values without an axis are for grains of all orientations side by side.", "While one sign of carrier conducts, the coefficient depends on how the relaxation time changes with energy, and not on its length. The second set of values has scattering in proportion to the density of states, which in doped crystals missed measurements by more, nearly always falling short, and sometimes had the wrong sign. Among undoped semimetals it had the measured sign in CoSi, NbP, NbAs, TaAs and ScAs, but on r²SCAN's bands not in Fe₂VAl.", "Doping only moves the Fermi level in the static crystal's bands, which is crude at 10²¹ per cm³. Phonon drag and polarons are left out, and whether the crystal can be so doped or so heated isn't calculated."], "caution": "Some of these results are doubtful; see the notes after them.", "values": {"net_doping_per_cm3": [1e+18, 1e+19, 1e+20, 1e+21], "seebeck_coefficient_microvolt_per_K": {"300 K": [-2, -2, -2, -1], "600 K": [-4, -4, -4, -3], "900 K": [-7, -7, -7, -4]}, "seebeck_coefficient_with_scattering_by_density_of_states_microvolt_per_K": {"300 K": [-5, -5, -4, 0], "600 K": [-6, -6, -5, -3], "900 K": [-9, -9, -9, -9]}, "seebeck_coefficient_by_axis_microvolt_per_K": {"a": {"300 K": [-2, -2, -2, -2], "600 K": [-5, -5, -5, -4], "900 K": [-9, -8, -8, -6]}, "c": {"300 K": [5, 5, 6, 6], "600 K": [9, 9, 10, 14], "900 K": [15, 15, 16, 22]}}, "conductivity_over_relaxation_time_1e18_per_ohm_m_s": {"300 K": [380, 380, 380, 390], "600 K": [380, 380, 380, 390], "900 K": [380, 380, 380, 390]}, "conductivity_over_relaxation_time_by_axis_1e18_per_ohm_m_s": {"a": {"300 K": [540, 540, 540, 560], "600 K": [540, 540, 540, 550], "900 K": [530, 530, 530, 550]}, "c": {"300 K": [72, 72, 71, 65], "600 K": [71, 71, 71, 64], "900 K": [70, 70, 70, 64]}}, "undoped_seebeck_coefficient_microvolt_per_K": {"300 K": -2, "600 K": -4, "900 K": -7}, "undoped_seebeck_coefficient_with_scattering_by_density_of_states_microvolt_per_K": {"300 K": -5, "600 K": -6, "900 K": -9}, "undoped_seebeck_coefficient_by_axis_microvolt_per_K": {"a": {"300 K": -2, "600 K": -5, "900 K": -9}, "c": {"300 K": 5, "600 K": 9, "900 K": 15}}, "undoped_conductivity_over_relaxation_time_1e18_per_ohm_m_s": {"300 K": 380, "600 K": 380, "900 K": 380}, "undoped_conductivity_over_relaxation_time_by_axis_1e18_per_ohm_m_s": {"a": {"300 K": 540, "600 K": 540, "900 K": 530}, "c": {"300 K": 72, "600 K": 71, "900 K": 70}}, "undoped_carriers_of_each_sign_per_cm3": {"300 K": 3.4e+21, "600 K": 3.4e+21, "900 K": 3.4e+21}, "fermi_level_above_the_conduction_band_bottom_eV": {"300 K": [1.76, 1.76, 1.77, 1.88], "600 K": [1.76, 1.76, 1.77, 1.88], "900 K": [1.76, 1.76, 1.77, 1.88]}, "conductivity_mass_in_electron_masses": {"300 K": [0.51, 0.51, 0.51, 0.51], "600 K": [0.51, 0.51, 0.51, 0.51], "900 K": [0.51, 0.51, 0.51, 0.51]}, "seebeck_mass_in_electron_masses": {"300 K": [null, null, 0.32, 0.46], "600 K": [0.36, 0.36, 0.36, 0.44], "900 K": [0.39, 0.39, 0.39, 0.45]}, "highest_power_factor_over_relaxation_time_1e10_W_per_m_K2_s": {"300 K": null, "600 K": 0.69, "900 K": 1.9}, "doping_at_that_power_factor_per_cm3": {"300 K": null, "600 K": 1e+17, "900 K": 1e+17}, "seebeck_coefficient_at_that_power_factor_microvolt_per_K": {"300 K": null, "600 K": -4, "900 K": -7}, "overlap_of_these_bands_eV": 3.47}, "structure": {"origin_choice": 2, "cell": {"a": 4.356, "c": 8.938}, "sites": [["Sr", "2c", 0.25, 0.25, 0.1675], ["Sn", "2c", 0.25, 0.25, 0.5517], ["P", "2c", 0.25, 0.25, 0.8264]], "relaxed_in": "r²SCAN+rVV10", "starting_structure": "a calculated one from the Materials Project"}, "ground_state": {"method": "r²SCAN+rVV10", "program": "dft", "energy_above_hull_meV_per_atom": 0, "magnetic_order": "none"}, "notes_on_the_results": {"notes": ["The bands are r²SCAN's, corrected by a fit to HSE06's own levels at 54 k-points. Near the edges the fit misses a point that is left out of it by about 13 meV, on average.", "The bands have an overlap of 3.47 eV, against an overlap of 3.02 eV in r²SCAN with spin–orbit coupling. A narrow gap or an overlap can change much with the method, and these results with it.", "Within 0.3 eV of their bottom, the conduction bands have minima at M (one valley). Valleys with a barrier of under 15 meV between them count as one. Where two bands cross, the interpolation can make the crossing look like a valley.", "The sums count the calculated bands' states within 1.2 eV of the band edges, with BoltzTraP2's limit on the Fermi function's argument (fd._FD_XMAX) set to 60. For the second set, our script finds the mean squared velocity at each energy in bins of 0.005 meV, on up to eight randomly shifted k-meshes.", "BoltzTraP2 interpolated the bands from 1,307 k-points that symmetry leaves distinct, and misses further points in and around the overlap by about 8 meV. The crystal's lattice planes lie up to 8.9 Å apart, so each k-point near a band edge was put on a line of 12 across the zone, at right angles to those planes. As a check, the sums were repeated with lines of half as many, and with a Fourier series that is smoother from one line to the next, and on a coarser mesh of the interpolated bands, each time with other random shifts. That changes the given tables of Seebeck coefficients and conductivities by 1% or less, with a coefficient's size taken as at least 86 μV/K and at most 500. Any that it changes by over 5%, or doesn't give, is null, as is an axis's coefficient wherever its conductivity is. So is any mass or power factor that rests on one, or itself changes by over 10%, or whose best doping isn't settled.", "If the real crystal has a gap, even HSE06 may leave it too narrow or closed, since the structure was relaxed without one, which can move the bonds that set it.", "The undoped crystal's own electrons and holes change the coefficient by 10 μV/K or more up to 10²¹ per cm³ at 300 K, up to 10²¹ at 600 K and up to 10²¹ at 900 K, and the second set's often at heavier doping and lower temperature too. Those values hang on the overlap, and on giving electrons and holes the same relaxation time.", "The undoped values hang on the overlap, and the coefficient above all on the assumption that electrons and holes have the same relaxation time.", "The highest power factor is sought among the dopings of 10¹⁷ to 10²¹ per cm³ that give the coefficient the carriers' own sign, and leave the Fermi level within 0.5 eV of the overlap. At 600 and 900 K it is still rising at one of those limits. At 600 and 900 K its coefficient is under 100 μV/K in size, so the carriers' own conduction of heat would leave a poor thermoelectric."]}, "run_times": {"this_property": ["r²SCAN single point, 2 runs (6 atoms): 6 s (64 k-points) and 12 s (512 k-points) on 4 vCPUs (AMD EPYC).", "r²SCAN single point with band energies (6 atoms, 294 k-points, bands at 144 k-points): 14 s on 4 vCPUs (AMD EPYC).", "r²SCAN+SOC single point with band energies, 13 runs (6 atoms, 294 k-points): from 9 s (bands at 11 k-points) to 70 s (bands at 158 k-points) on 16 vCPUs, summing to 6.1 min.", "Gaussian-process model of a hybrid's correction to the bands, 4 runs: 1 s each on 4 vCPUs (Intel Xeon), summing to 4 s.", "HSE06+SOC single point with band energies, 3 runs (6 atoms, 75 k-points, light settings): from 5.0 min (bands at 12 k-points) to 6.3 min (bands at 18 k-points) on 16 vCPUs (AMD EPYC), summing to 17 min.", "BoltzTraP2, band interpolation and Boltzmann transport, 4 runs (6 atoms, 12 bands): from 41 s to 98 s (both of those: 1,307 irreducible k-points) on 4 vCPUs (AMD EPYC), summing to 4.5 min.", "BoltzTraP2, band interpolation and search for valleys (6 atoms, 12 bands, 681 irreducible k-points): 19 s on 4 vCPUs (AMD EPYC).", "Together these used 6.5 vCPU-hours."]}}